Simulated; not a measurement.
{"formula": "Mg6NiCrO8", "space_group": "P4/mmm", "property": "magnetic ground state among collinear orders", "method": {"name": "r²SCAN+U (U = 2.4 eV on Ni and 1 eV on Cr)", "program": "dft", "known_error": "On oxides and halides with a U in our tests, it told rightly whether a magnet has a net moment or is an antiferromagnet in 158 of 184, missed measured ordered moments by 0.3 μB on average, and gave an order to 10 of 11 that really have none. Its competing phases and elements may have used any of our builds. Put on one zero, their energies agreed within 0.13 meV per atom in nine of ten, but about one magnetic run in fifty ended in another state."}, "notes": ["The moments are spins alone, and a site's is that within a sphere whose radius is about 0.4 of its atom's shortest bond.", "In our tests on oxides, the gap in r²SCAN with a U missed measured ones by 0.5 eV on average, and was about as often too wide as too narrow."], "caution": "Some of these results are doubtful; see the notes after them.", "values": {"magnetic_order": "antiferromagnetic", "kind_of_order_is_decided_in_this_method": true, "net_moment_μB_per_formula_unit": 0.0, "site_moments_μB": {"Ni": [1.59, -1.59], "Cr": [3.11, -3.11]}, "list_of_orders": [{"order": "spins opposed in half of the Cr–Ni pairs at 4.18 Å, half of the Ni–Ni pairs at 4.24 Å and none of the Cr–Cr pairs at 4.24 Å", "energy_meV_per_magnetic_atom": -9.9}, {"order": "parallel spins", "energy_meV_per_magnetic_atom": 0}, {"order": "spins opposed in half of the Cr–Ni pairs at 4.18 Å, none of the Ni–Ni pairs at 4.24 Å and none of the Cr–Cr pairs at 4.24 Å", "energy_meV_per_magnetic_atom": 7.6}, {"order": "Cr opposed to Ni (spins opposed in all of the Cr–Ni pairs at 4.18 Å, none of the Ni–Ni pairs at 4.24 Å and none of the Cr–Cr pairs at 4.24 Å)", "energy_meV_per_magnetic_atom": 10.2}, {"order": "the ground state's order (spins opposed in all of the Cr–Ni pairs at 4.18 Å, all of the Ni–Ni pairs at 4.24 Å and all of the Cr–Cr pairs at 4.24 Å)", "energy_meV_per_magnetic_atom": 94}]}, "structure": {"cell": {"a": 4.179, "c": 8.654}, "sites": [["Mg", "1a", 0, 0, 0], ["Mg", "1b", 0, 0, 0.5], ["Mg", "4i", 0, 0.5, 0.2429], ["Ni", "1c", 0.5, 0.5, 0], ["Cr", "1d", 0.5, 0.5, 0.5], ["O", "2e", 0, 0.5, 0.5], ["O", "2f", 0, 0.5, 0], ["O", "2g", 0, 0, 0.2507], ["O", "2h", 0.5, 0.5, 0.2396]], "relaxed_in": "r²SCAN+U (U = 2.4 eV on Ni and 1 eV on Cr)", "starting_structure": "a calculated one from the Alexandria database"}, "ground_state": {"method": "r²SCAN+U", "program": "dft", "energy_above_hull_meV_per_atom": 111}, "notes_on_the_results": {"notes": ["By their coarse meshes of k-points, the list's energies can be several meV off.", "The lowest calculated mixture of competing phases rests on the fitted energy of Ni, with which that metal's compounds are usually off by 0.1 eV for each of its atoms, and seldom by over 0.3. Alloys and other metal-rich compounds of Ni are left out in r²SCAN+U, and one of them might lower the mixture.", "Spins are opposed in all of the Cr–Cr pairs at 4.18 Å and in all of the Ni–Ni pairs at 4.18 Å. The spins form alternating (112) layers, 2.4 Å apart. The pairs that O bridges at over 140° are Cr–O–Cr at 4.18 Å (180°), all opposed; Ni–O–Ni at 4.18 Å (180°), all opposed; and Cr–O–Ni at 4.33 Å (180°), all opposed.", "This is the lowest state found from 13 collinear starts. The list's distances and energies, per Ni or Cr atom, are from rougher runs with fewer k-points, on the structure relaxed from parallel spins. With the two compared states relaxed and with the full k-points, this state lies 31 meV per Ni or Cr atom below parallel spins. The order that is lowest in the list ends 21 meV per Ni or Cr atom above this one. The list leaves out further states, from +8.0 up.", "This order ends lower than in the list, after a relaxation that strains the crystal by up to 3.4% and shifts atoms by up to 0.14 Å.", "The electrons with a U may settle in several states, and this is the lowest that a search found in this cell."]}}